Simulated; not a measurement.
{"formula": "Y4Ga2O", "space_group": "P2_1/m", "property": "relaxed structure and formation energy", "method": {"name": "r²SCAN", "program": "dft", "known_error": "On alloys and other crystals with few anions or none in our tests, it missed measured formation enthalpies by 0.05 eV per atom and volumes by 1.5% on average. Its competing phases and elements may have used one too. Put on one zero, their energies agreed within 0.13 meV per atom in nine of ten, but about one magnetic run in fifty ended in another state."}, "notes": ["A learned potential took the relaxation's first steps, and DFT finished it. No distortion of lower symmetry was looked for, except any that an order of spins or orbitals brings, so the crystal may be unstable against one.", "The hull is built from a list of measured and predicted phases of these elements, in the same method. Most of those were relaxed by a learned potential and then loosely by DFT, which in a few left the potential's cell as it was.", "In our tests the cohesive energies of 22 transition metals missed by 0.4 eV per atom on average, and a compound carries its elements' errors in proportion.", "The states at the Fermi level are averaged over about 0.1 eV.", "A label such as Y1 counts that element's sites, in the structure's order.", "The formation energy is relative to hcp Y (ferromagnetic in r²SCAN, unlike the real metal; the moments lower it by about 40 meV per atom), α-Ga and O₂ molecules.", "Our list of phases has no other structure of this formula, so none was compared."], "caution": "Some of these results are doubtful; see the notes after them.", "structure": {"cell": {"a": 6.399, "b": 6.742, "c": 8.376, "beta": 109.05}, "sites": [["Y", "2e", 0.0637, 0.25, 0.3643], ["Y", "2e", 0.0975, 0.25, 0.9247], ["Y", "4f", 0.4919, 0.5039, 0.7388], ["Ga", "2e", 0.6996, 0.25, 0.0381], ["Ga", "2e", 0.7633, 0.25, 0.5718], ["O", "2e", 0.2691, 0.25, 0.1981]], "relaxed_in": "r²SCAN", "before_relaxation": {"source": "a calculated one from the Alexandria database", "space_group": "P2_1/m", "cell": {"a": 6.387, "b": 6.777, "c": 8.439, "beta": 109.14}, "sites": [["Y", "2e", 0.0624, 0.25, 0.363], ["Y", "2e", 0.0997, 0.25, 0.9271], ["Y", "4f", 0.4862, 0.5025, 0.7358], ["Ga", "2e", 0.6961, 0.25, 0.0353], ["Ga", "2e", 0.7673, 0.25, 0.5736], ["O", "2e", 0.2732, 0.25, 0.1993]]}}, "values": {"formation_energy_eV_per_atom": -1.329, "energy_above_hull_meV_per_atom": 60, "cohesive_energy_eV_per_atom": 4.9, "band_gap_eV": 0.0, "states_at_fermi_level_per_eV_per_atom": 0.33, "unenhanced_sommerfeld_coefficient_mJ_per_K2_per_mol_of_atoms": 0.78, "density_g_per_cm3": 4.97, "volume_Å3_per_atom": 24.4, "magnetic_order": "ferromagnetic", "kind_of_order_is_decided_in_this_method": false, "net_moment_μB_per_formula_unit": 0.36, "dimensions_of_bonding": 3, "is_polar": false, "nearest_neighbours_Å": {"Y–O": 2.19, "Y–Ga": 2.96}, "neighbours": {"Y1": "1 O at 2.21 Å, 4 Ga (1 at 2.96, 1 at 2.98 and 2 at 3.53 Å) and 2 Y at 3.63 Å", "Y2": "1 O at 2.19 Å, 5 Ga (2 at 2.99 to 3.03 and 3 at 3.59 to 3.65 Å) and 2 Y at 3.57 Å", "Y3": "1 O at 2.20 Å, 4 Ga at 2.97 to 3.08 Å and 4 Y at 3.32 to 3.63 Å", "Ga1": "9 Y (6 at 2.96 to 3.04 and 3 at 3.59 to 3.65 Å)", "Ga2": "8 Y (6 at 2.98 to 3.08 and 2 at 3.53 Å)", "O": "4 Y (1 at 2.19, 2 at 2.20 and 1 at 2.21 Å) [OY₄ tetrahedron, angles 98 to 117°]"}, "lowest_mixture_of_other_formulas": [{"formula": "Y3Ga2", "space_group": "I4/mcm", "share_of_atoms": 0.714, "formation_energy_eV_per_atom": -0.653, "structure_is_from": "the Materials Project"}, {"formula": "Y2O3", "space_group": "Ia-3", "share_of_atoms": 0.238, "formation_energy_eV_per_atom": -3.871, "structure_is_from": "the Materials Project"}, {"formula": "Y", "share_of_atoms": 0.048}], "energy_above_that_mixture_meV_per_atom": 60}, "notes_on_the_results": {"notes": ["The magnetic order is undecided, since no order with opposed spins was tried. DFT often gives a metal weak moments that the real one lacks, so this one's may not be real."]}, "run_times": {"relaxation_and_ground_state": ["The learned potential PET-MAD, first guess at the structure, which DFT may not use (14 atoms): 19 s on 4 vCPUs (AMD EPYC).", "r²SCAN single point, 6 runs (14 atoms): from 18 s (24 k-points, spin-polarised) to 3.0 min (240 k-points, spin-polarised) on 4 vCPUs, summing to 6.9 min.", "r²SCAN relaxation (14 atoms, 120 k-points, spin-polarised, 6 steps): 63 s on 16 vCPUs (Intel Xeon).", "r²SCAN relaxation (14 atoms, 120 k-points, 5 steps): 3 s on one H100 GPU.", "r²SCAN single point with band energies (14 atoms, 240 k-points, bands at 213 k-points, spin-polarised): 80 s on 16 vCPUs (AMD EPYC).", "Together these used 67 vCPU-minutes and 3 s of an H100."]}}